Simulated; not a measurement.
{"formula": "NaLuTe2", "space_group": "R-3m", "property": "effective masses", "method": {"name": "r²SCAN+rVV10 without spin–orbit coupling or phonons, as the bare bands' conductivity masses, averaged over each edge's carriers at 300 K", "program": "The DFT code and BoltzTraP2 26.3.1", "known_error": "In our tests against HSE06 with spin–orbit coupling, r²SCAN's mean masses were 8% off for the electrons of 12 semiconductors and 13% off for the holes of nine, which were mostly too light."}, "notes": ["A carrier's mass is the harmonic mean over directions.", "The distance to the next band is the least at one k-point, among the states within 0.1 eV of the edge.", "Spin–orbit coupling on its heavy atoms can change the masses markedly.", "Spin–orbit coupling splits a degenerate valence top, and can make the holes' density-of-states mass lighter.", "Coordinates of k are in the reciprocal axes of the conventional cell.", "The remaining notes are on the crystal's structure and ground state.", "The gap in r²SCAN+rVV10 is typically 20 to 30% too narrow, by our tests.", "With spin–orbit coupling a gap in r²SCAN+rVV10 is usually too narrow, so it needn't be nearer the real one than the gap without."], "values": {"electron_mass_mₑ": 0.45, "electron_masses_by_direction_mₑ": {"in the ab plane": 0.38, "along c": 0.7}, "electron_density_of_states_mass_mₑ": 1.3, "effective_density_of_conduction_states_at_300_K_per_cm3": 3.9e+19, "conduction_bottom_at": "zone-boundary point k = (0, 0.5, 1)", "distance_to_the_next_conduction_band_eV": 1.53, "hole_mass_mₑ": 0.48, "hole_masses_by_direction_mₑ": {"in the ab plane": 0.34, "along c": 2.7}, "hole_density_of_states_mass_mₑ": 1.0, "effective_density_of_valence_states_at_300_K_per_cm3": 2.7e+19, "valence_top_at": "Γ", "distance_to_the_next_valence_band_eV": 0.0}, "structure": {"cell": {"a": 4.321, "c": 22.287}, "sites": [["Na", "3a", 0, 0, 0], ["Lu", "3b", 0, 0, 0.5], ["Te", "6c", 0, 0, 0.2435]], "relaxed_in": "r²SCAN+rVV10", "starting_structure": "a calculated one, made by putting other elements into a structure from the Materials Project or the Crystallography Open Database and relaxing it with the learned potential PET-OMat"}, "ground_state": {"method": "r²SCAN+rVV10", "program": "dft", "energy_above_hull_meV_per_atom": 0, "magnetic_order": "none"}, "notes_on_the_results": {"notes": ["Two bands meet at the valence top, to within 5 meV."]}, "run_times": {"this_property": ["r²SCAN+rVV10 single point with band energies, 6 runs (4 atoms, 81 k-points): from 7 s (bands at 58 k-points) to 25 s (bands at 248 k-points) on 4 vCPUs, summing to 92 s.", "BoltzTraP2, band interpolation and Boltzmann transport (4 atoms, 4 bands, 752 irreducible k-points): 38 s on 4 vCPUs (AMD EPYC).", "Together these used 8.7 vCPU-minutes."]}}